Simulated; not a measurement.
{"formula": "CsRbFeF6", "space_group": "I-4m2", "property": "orbital make-up of the electronic states", "method": {"name": "r²SCAN+U (U = 2.5 eV on Fe), with Löwdin's projections of the states", "program": "our DFT code", "known_error": "In our tests on eleven compounds of Cr to Ni, VASP's U, which acts on other orbitals than our DFT code's, gave the d states 1 to 9 points more of the valence edge, in one made the lowest empty state another band's, and moved the d states' centre up by up to 0.4 eV and the anion's p down by up to 0.6 in the five where those were compared, while another choice of orbitals often changes a share by 10 to 60% of itself."}, "notes": ["Our DFT code projects the states on free atoms' orbitals, made orthogonal by Löwdin's method, and our own script averages over energy, so counts and shares are approximate.", "A shell's centre is the mean energy of the middle 80% of its filled states, over all its element's atoms, and its marks are the means around their 10% and 90% points. Its count includes its share of the bonds, so a formally empty shell has one too.", "What a shell has below the lowest energy that is counted, as in the 2s bands of N, O and F, is left out, so its count can be short.", "Energies are from the valence-band top, and states are counted down to −12 eV, or −17 for Cs 5p and Rb 4p. A shell may have gaps between its marks, so its centre is a mean and needn't be a level. Weight in a distant band can pull a mark far out, and the centre too.", "The U lowers the filled states of the shell that it acts on and raises the empty ones, so these figures depend on its size.", "The shares of the highest filled and the lowest empty state are means over any states that are degenerate with them. Those within 0.3 eV can differ, since a flatter band nearby can outweigh that state.", "The rest of the states lies in shells that aren't named, such as most elements' outer s, or in no orbital, as between the atoms. Most metals' empty p shells aren't projected on, so their neighbours' counts and shares take in part of that weight.", "The empty d shell of Cs isn't projected on, so the other atoms' shares take in part of that weight.", "These states are calculated without spin–orbit coupling, which would split Cs 5p and Rb 4p.", "The remaining notes are on the crystal's structure and ground state.", "In our tests on five chlorides and bromides, the gap in r²SCAN with a U was up to 1.5 eV too narrow. We have tested no fluoride, whose gap may be several eV too narrow.", "r²SCAN+U can choose the wrong magnetic order, or give one to a crystal that really has none.", "With a U, an order of the d orbitals can distort a crystal far more than it really does."], "caution": "The crystal's structure or ground state is in some doubt; see the notes after the results.", "structure": {"cell": {"a": 6.358, "c": 8.325}, "sites": [["Cs", "2a", 0, 0, 0], ["Rb", "2b", 0, 0, 0.5], ["Fe", "2c", 0, 0.5, 0.25], ["F", "4f", 0, 0.5, 0.0377], ["F", "8h", 0.2093, 0.7093, 0.25]], "relaxed_in": "r²SCAN+U (U = 2.5 eV on Fe)", "starting_structure": "a guess, made by putting other elements into another crystal's structure, and relaxing or resizing it with learned potentials"}, "values": {"filled_shells": {"Cs 5p": {"electrons_per_atom": 6.0, "centre_eV": -5.03, "lower_mark_eV": -5.4, "upper_mark_eV": -3.3}, "Rb 4p": {"electrons_per_atom": 6.0, "centre_eV": -8.03, "lower_mark_eV": -8.1, "upper_mark_eV": -7.9}, "Fe 3d": {"electrons_per_atom": 5.4, "centre_eV": -5.91, "lower_mark_eV": -7.1, "upper_mark_eV": -2.2}, "F 2p": {"electrons_per_atom": 5.6, "centre_eV": -2.6, "lower_mark_eV": -4.8, "upper_mark_eV": -1.5}}, "shares_within_0.3_eV_of_the_valence_band_top_percent": {"F 2p": 73, "Fe 3d": 26, "the rest": 2}, "shares_within_0.3_eV_of_the_conduction_band_bottom_percent": {"F 2p": 58, "Fe 3d": 39, "the rest": 2}, "shares_of_the_highest_filled_state_percent": {"F 2p": 73, "Fe 3d": 25, "the rest": 1}, "shares_of_the_lowest_empty_state_percent": {"F 2p": 57, "Fe 3d": 41, "the rest": 3}, "other_spins_edge_below_the_valence_band_top_eV": 1.23, "other_spins_edge_above_the_conduction_band_bottom_eV": 1.82, "top_and_bottom_have_opposite_spins": false}, "ground_state": {"method": "r²SCAN+U", "program": "our DFT code", "energy_above_hull_meV_per_atom": 8, "magnetic_order": "ferromagnetic", "kind_of_order_is_decided_in_this_method": false}, "notes_on_the_results": {"notes": ["The highest energy at which Cs 5p holds most of the states is −4.82 eV, and the next band begins 0.05 eV above that. The highest energy at which Rb 4p holds most of the states is −7.92 eV, and the next band begins 0.75 eV above that.", "The remaining notes are on the crystal's structure and ground state.", "The crystal's relaxation began in space group F-43m with 9 atoms in the primitive cell, and didn't keep that symmetry.", "The magnetic order is undecided, since the lowest states are too close to rank with confidence.", "The gap depends on the order: in r²SCAN+U and on the same k-points, another state, with opposed spins and no net moment, has a gap that is 0.17 eV wider.", "The electrons with a U may settle in several states, and this is the lowest that a search found in this cell."]}, "run_times": {"this_property": ["Our DFT code, r²SCAN+U single point with density of states (9 atoms, 7×7×7 k-mesh, 13×13×13 k-mesh for the density of states, spin-polarised): 96 s on 16 vCPUs (Intel Xeon)."]}}